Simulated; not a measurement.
{"formula": "LaAgSi", "space_group": "P6_3/mmc", "property": "electric field gradients and quadrupole couplings", "method": {"name": "r²SCAN", "program": "dft", "known_error": "In our tests on 74 crystals, 83 quadrupole couplings of various elements lay typically 10% from the measured ones, and within 25% four times in five, though small ones can be far off."}, "notes": ["The gradients are for atoms at rest. Vzz is the tensor's principal value of largest size. A coupling is the size of eQVzz/h, for the isotope's tabulated quadrupole moment Q (Stone, IAEA, INDC(NDS)-0833, 2021)."], "caution": "Some of these results are doubtful; see the notes after them.", "values": {"sites": {"La": {"Vzz_1e21_V_per_m2": -1.53, "asymmetry": 0.0, "Vzz_axis": "along c", "isotope": "139La", "quadrupole_coupling_size_MHz": 7.62, "highest_NQR_line_MHz": 1.63}, "Ag": {"Vzz_1e21_V_per_m2": 20.2, "asymmetry": 0.0}, "Si": {"Vzz_1e21_V_per_m2": -1.48, "asymmetry": 0.0}}}, "structure": {"cell": {"a": 4.47, "c": 8.207}, "sites": [["La", "2a", 0, 0, 0], ["Ag", "2c", "1/3", "2/3", 0.25], ["Si", "2d", "1/3", "2/3", 0.75]], "relaxed_in": "r²SCAN", "starting_structure": "a calculated one from the Open Quantum Materials Database"}, "ground_state": {"method": "r²SCAN", "program": "dft", "energy_above_hull_meV_per_atom": 0, "magnetic_order": "none"}, "notes_on_the_results": {"notes": ["At Ag and Si, a coarser mesh of k-points may change the gradient by up to a quarter, or by 0.04 × 10²¹ V/m² where it is small.", "The remaining notes are on the crystal's structure and ground state.", "The crystal's relaxation began in space group Pnma with 12 atoms in the primitive cell, and ended within 0.03 Å of the higher symmetry of space group P6_3/mmc."]}, "run_times": {"this_property": ["r²SCAN single point with electric field gradients, 2 runs (6 atoms): 24 s (1,568 k-points) and 38 s (3,240 k-points) on 4 vCPUs (Intel Xeon)."]}}